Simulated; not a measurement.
{"formula": "NaTlCaCl4", "space_group": "Imma", "property": "effective masses", "method": {"name": "r²SCAN+rVV10 without spin–orbit coupling or phonons, as the bare bands' conductivity masses, averaged over each edge's carriers at 300 K", "program": "The DFT code and BoltzTraP2 26.3.1", "known_error": "Without spin–orbit coupling, masses in compounds of Tl, Pb, Bi, Po or At can be far off, and in our tests on two lead chalcogenides were about four times the measured ones or more."}, "notes": ["A carrier's mass is the harmonic mean over directions.", "The distance to the next band is the least at one k-point, among the states within 0.1 eV of the edge.", "Spin–orbit coupling on its heavy atoms can change the masses markedly.", "Spin–orbit coupling splits a degenerate valence top, and can make the holes' density-of-states mass lighter.", "Coordinates of k are in the reciprocal axes of the conventional cell.", "The remaining notes are on the crystal's structure and ground state.", "Without spin–orbit coupling, the gap in r²SCAN+rVV10 of a halide of Tl or Pb is typically about 10% too narrow.", "With spin–orbit coupling a gap in r²SCAN+rVV10 is usually too narrow, so it needn't be nearer the real one than the gap without."], "caution": "The crystal's structure or ground state is in some doubt; see the notes after the results.", "values": {"electron_mass_mₑ": 1.7, "electron_masses_by_direction_mₑ": {"along c": 1.2, "along a": 1.5, "along b": 3.9}, "electron_density_of_states_mass_mₑ": 3.9, "effective_density_of_conduction_states_at_300_K_per_cm3": 1.9e+20, "conduction_bottom_at": "zone-boundary point k = (0, 0.5, 0.5)", "distance_to_the_next_conduction_band_eV": 0.02, "hole_mass_mₑ": 1.6, "hole_masses_by_direction_mₑ": {"along a": 1.1, "along b": 1.1, "along c": 24}, "hole_density_of_states_mass_mₑ": 5.6, "effective_density_of_valence_states_at_300_K_per_cm3": 3.3e+20, "valence_top_at": "zone-boundary point k = (0.5, 0.5, 0.5)", "distance_to_the_next_valence_band_eV": 0.0}, "structure": {"cell": {"a": 8.428, "b": 9.609, "c": 10.014}, "sites": [["Na", "4a", 0, 0, 0], ["Tl", "4e", 0, 0.25, 0.686], ["Ca", "4c", 0.25, 0.25, 0.25], ["Cl", "8h", 0, 0.0663, 0.2673], ["Cl", "8i", 0.2036, 0.25, -0.0169]], "relaxed_in": "r²SCAN+rVV10", "starting_structure": "a calculated one from the Alexandria database"}, "ground_state": {"method": "r²SCAN+rVV10", "program": "dft", "energy_above_hull_meV_per_atom": 65, "magnetic_order": "none"}, "notes_on_the_results": {"notes": ["Two bands meet at the valence top, to within 5 meV.", "The remaining notes are on the crystal's structure and ground state.", "The crystal's relaxation moved far from the starting structure."]}, "run_times": {"this_property": ["r²SCAN+rVV10 single point with band energies, 6 runs (14 atoms, 3×3×3 k-mesh): from 8 s (bands at 27 k-points) to 26 s (bands at 320 k-points) on 16 vCPUs (Intel Xeon), summing to 1.8 min.", "r²SCAN+rVV10 single point with band energies (14 atoms, 3×3×3 k-mesh, bands at 1 k-point): 12 s on 4 vCPUs (Intel Xeon).", "BoltzTraP2, band interpolation and Boltzmann transport (14 atoms, 5 bands, 525 irreducible k-points): 9 s on 4 vCPUs (AMD EPYC).", "Together these used 30 vCPU-minutes."]}}